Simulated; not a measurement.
{"formula": "Y3Pd3Al2", "space_group": "P6_3/mcm", "property": "electric field gradients and quadrupole couplings", "method": {"name": "r²SCAN", "program": "our DFT code", "known_error": "In our tests on 74 crystals, 83 quadrupole couplings of various elements lay typically 10% from the measured ones, and within 25% four times in five, though small ones can be far off."}, "notes": ["The gradients are for atoms at rest. Vzz is the tensor's principal value of largest size. A coupling is the size of eQVzz/h, for the isotope's tabulated quadrupole moment Q (Stone, IAEA, INDC(NDS)-0833, 2021).", "The gradient at Pd is what is left of large parts that cancel. In our repeats of gradients over 0.3 × 10²¹ V/m² that passed our other checks, our DFT code's and VASP's sizes differed by over a quarter at 3 of 36 sites of Pd and 12 of 55 of Pt."], "caution": "Some of these results are doubtful; see the notes after them.", "values": {"sites": {"Y": {"Vzz_1e21_V_per_m2": 2.15, "asymmetry": 0.91}, "Pd": {"Vzz_1e21_V_per_m2": 12.9, "asymmetry": 0.06, "isotope": "105Pd", "quadrupole_coupling_size_MHz": 206, "highest_NQR_line_MHz": 61.6}, "Al": {"Vzz_1e21_V_per_m2": 0.58, "asymmetry": 0.0, "Vzz_axis": "along c (towards a neighbouring Al)", "isotope": "27Al", "quadrupole_coupling_size_MHz": 2.06, "highest_NQR_line_MHz": 0.618}}}, "structure": {"cell": {"a": 8.18, "c": 5.604}, "sites": [["Y", "6g", 0.2671, 0, 0.25], ["Pd", "6g", 0.5971, 0, 0.25], ["Al", "4d", "1/3", "2/3", 0]], "relaxed_in": "r²SCAN", "starting_structure": "a calculated one from the Alexandria database"}, "ground_state": {"method": "r²SCAN", "program": "our DFT code", "energy_above_hull_meV_per_atom": 92, "magnetic_order": "none"}, "notes_on_the_results": {"notes": ["By Löwdin's projections, Al's p orbital along the axis of Vzz holds 0.73 electrons, and the two across it 0.84 each on average. These counts move charge from anions to cations, so they compare only between sites with like neighbours, and to about 0.03 electron. In our tests an imbalance of under 0.2 electron followed the gradient poorly.", "At Y and Pd, a coarser mesh of k-points may change the gradient by up to a quarter, or by 0.04 × 10²¹ V/m² where it is small.", "Where the asymmetry is near 1, Vzz's sign and axis say little."]}, "run_times": {"this_property": ["Our DFT code, r²SCAN single point with electric field gradients (16 atoms, 768 k-points): 14 s on 16 vCPUs (Intel Xeon).", "Our DFT code, r²SCAN single point with electric field gradients (16 atoms, 324 k-points): 28 s on 4 vCPUs (Intel Xeon).", "Our DFT code, r²SCAN single point (16 atoms, 324 k-points): 43 s on 4 vCPUs (Intel Xeon).", "Together these used 8.5 vCPU-minutes."]}}